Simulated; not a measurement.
{"material": "amorphous Si₅₄Ca₄₆ oxide", "family": "silicate glasses and oxynitrides", "design": {"base": "Si", "second": "Ca", "second_percent": 46, "third": null, "third_percent": 0, "fourth": null, "fourth_percent": 0, "nitrogen": 0}, "nominal_atomic_percent": {"Ca": 18.11, "O": 60.63, "Si": 21.26}, "method": "The learned potential PET-MAD-S 1.6 cooled 6 melts of about 99 atoms (starting temperature 3600 to 4100 K) at 79 to 89 K/ps, with its pressure corrected to DFT's, to 45% of their starting temperature, and then to 300 K in a few ps. r²SCAN+rVV10 then relaxed each glass's atoms and volume at 0 K. Springs kept the hot anions from pairing. So fast a quench leaves more disorder than a real glass has, and the composition may really crystallise or unmix. VASP then calculated the cells in r²SCAN+rVV10 at one k-point, without spin. A cell counts as relaxed if no force is over 0.15 eV/Å. A learned potential proposes how the ions follow a strain or a field, and directions in which it slides are pinned. That can leave one cell's modulus a fifth too high. The moduli are Voigt's averages, an upper bound. Neighbours are counted within 1.32 times the cation's usual distance to its three nearest anions, and their means are over the cations. The mean bond length averages each kind of bond's median. The formation energy is from the elements' crystals and molecules, whose runs had their own cutoff and k-meshes, with no correction. The electrons' responses are plain r²SCAN's. The spectrum is of independent electrons on a finer mesh, with the empty bands raised by HSE06's shift. Tauc's line is fitted where α is 30,000 to 200,000 per cm, and no gap is given where it ends well below the cells' lowest transitions. The index is at 633 nm, from ε∞ in a finite field, with that spectrum's dispersion.", "check_against_measurements": {"summary": "Against measurements on dense films and bulk glasses of oxides and oxynitrides, this method's mean error, and its root-mean-square error in a change, were: density 1% low and 5% (45 cases); Young's modulus 18% low and 21% (29 cases); index 1% high and 3% (34 cases); dielectric constant κ 3% low and 37% (76 cases); Tauc gap 13% low and 23% (31 cases, and 1 with no value). Over amorphous materials of all sorts, they were 1% high and 2% for 50 bond lengths, and 1% high and 13% for 53 coordination numbers. No formation energy or thermal conductivity was compared.", "properties": {"density": {"bar": "met", "least_change_taken_as_resolved": "12%"}, "Young's modulus": {"bar": "missed, with an error in a change of 21% (23% among films), against a bar of 11% and 64% for predicting no change", "least_change_taken_as_resolved": "26%"}, "refractive index": {"bar": "missed, with an error in a change of 4.1% among films, against a bar of 3.5% and 19% for predicting no change", "least_change_taken_as_resolved": "7%"}, "dielectric constant κ": {"bar": "missed, with an error in a change of 37% (45% among films), against a bar of 15% and 90% for predicting no change", "least_change_taken_as_resolved": "57%"}, "Tauc gap": {"bar": "missed, with an error in a change of 23%, against a bar of 9% and 39% for predicting no change", "least_change_taken_as_resolved": "26%"}, "mean bond length": {"bar": "missed, with an error in a change of 2.7% among films, against a bar of 2% and 22% for predicting no change", "least_change_taken_as_resolved": "4%"}, "mean coordination number": {"bar": "missed, with an error in a change of 13% (15% among films), against a bar of 10% and 69% for predicting no change", "least_change_taken_as_resolved": "17%"}}}, "density_g_per_cm3": {"mean": 2.786, "standard_error": 0.035, "cells": 6}, "youngs_modulus_gpa": {"mean": 73.385, "standard_error": 4.655, "cells": 6}, "refractive_index": {"mean": 1.626, "standard_error": 0.012, "cells": 4}, "static_dielectric_constant": {"mean": 8.04, "standard_error": 0.379, "cells": 4}, "tauc_gap_ev": {"mean": 6.411, "standard_error": 0.029, "cells": 4}, "mean_coordination": {"mean": 5.004, "standard_error": 0.055, "cells": 6}, "mean_bond_length_angstrom": {"mean": 2.06, "standard_error": 0.006, "cells": 6}, "formation_energy_ev_per_atom": {"mean": -3.2, "standard_error": 0.004, "cells": 6}, "reuss_lower_bound_on_youngs_modulus_gpa": 62.694, "neighbours": {"Ca": {"O": {"number": 6.157, "median_distance_angstrom": 2.385}}, "O": {"Ca": {"number": 1.847, "median_distance_angstrom": 2.385}, "Si": {"number": 1.406, "median_distance_angstrom": 1.632}}, "Si": {"O": {"number": 4.016, "median_distance_angstrom": 1.632}}}, "spectrum": {"note": "Near and below the gap it includes the defect states that so fast a quench leaves.", "photon_energy_ev": [5.4, 5.9, 6.4, 6.9, 7.4, 7.9, 8.4, 8.9, 9.4], "epsilon_2": [0.0, 0.005, 0.031, 0.104, 0.257, 0.514, 0.938, 1.522, 2.172]}, "notes_on_the_results": {"remarks": ["HSE06's highest filled and lowest empty levels at Γ, which may be a defect's, lie 5.65, 5.91, 5.64, 5.65 eV apart in the cells. It puts the six levels on each side of the gap 1.18 eV further apart, on average, than r²SCAN does.", "Tauc's line is fitted to the cells' mean r²SCAN spectrum of independent electrons, raised by that much, where α is 30,000 to 200,000 cm⁻¹. α first reaches 10,000 cm⁻¹ at 6.60 eV and 100,000 cm⁻¹ at 7.90 eV.", "The cells' own indices are 1.614, 1.661, 1.611, 1.618, and those cells' mean density is 2.784 g/cm³."]}, "run_times": ["melt and quench on the learned potential PET-MAD-S 1.6 (with VASP's single points, to correct its pressure), 6 runs (99 atoms): 5,207 to 6,918 s each on 4 vCPUs (AMD EPYC).", "r²SCAN+rVV10 relaxation in VASP, 6 runs (99 atoms): 502 to 2,228 s each on 16 vCPUs (AMD EPYC).", "r²SCAN response to a field in VASP, 4 runs (99 atoms): 936 to 1,716 s each on 16 vCPUs (AMD EPYC, Intel Xeon).", "r²SCAN+rVV10 force constants in VASP, 4 runs (99 atoms): 556 to 968 s each on 16 vCPUs (AMD EPYC, Intel Xeon).", "r²SCAN+rVV10 elastic constants in VASP, 6 runs (99 atoms): 970 to 2,427 s each on 16 vCPUs (AMD EPYC).", "HSE06 levels in VASP, 4 runs (99 atoms): 161 to 261 s each on 16 vCPUs (AMD EPYC, Intel Xeon).", "r²SCAN optical spectrum in VASP, 4 runs (99 atoms): 667 to 1,109 s each on 16 vCPUs (AMD EPYC)."]}